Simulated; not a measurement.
{"material": "amorphous Zn₅₂In₃₃Si₁₅ oxide", "nominal_atomic_percent": {"In": 14.25, "O": 56.8, "Si": 6.48, "Zn": 22.46}, "how_its_cells_were_made": "The learned potential PET-MAD-S 1.6 cooled 6 melts of about 98 atoms (starting temperature 2800 to 3300 K) at 61 to 72 K/ps, with its pressure corrected to DFT's, to 45% of their starting temperature, and then to 300 K in a few ps. VASP, in r²SCAN+rVV10 without spin, then relaxed each glass's atoms and volume at 0 K. Springs kept the hot anions from pairing. So fast a quench leaves more disorder than a real glass has, and the composition may really crystallise or unmix.", "cell": "Number 2 of 6. One cell's values scatter about the glass's.", "atoms_in_the_cell": {"In": 14, "O": 57, "Si": 7, "Zn": 22}, "structure": {"method": "A learned potential's quench, last relaxed in r²SCAN+rVV10 by our DFT code.", "cubic_cell_side_angstrom": 10.789, "positions_angstrom": {"In": [[2.08, 10.37, 5.45], [3.57, 8.72, 10.61], [8.87, 3.33, 9.09], [6.91, 0.96, 8.15], [10.12, 7.59, 6.8], [5.32, 5.82, 4.96], [3.71, 6.03, 8.07], [7.64, 10.19, 3.0], [4.7, 8.98, 7.38], [4.91, 0.57, 1.85], [2.03, 7.0, 5.33], [9.99, 9.08, 0.78], [4.66, 8.34, 3.1], [1.86, 0.1, 2.23]], "O": [[3.48, 2.27, 2.08], [0.63, 8.25, 8.3], [5.41, 10.49, 8.66], [8.54, 1.2, 9.69], [5.94, 9.51, 1.98], [5.41, 4.66, 0.48], [6.39, 7.2, 3.7], [3.47, 10.09, 3.34], [9.12, 7.1, 4.98], [6.95, 10.07, 5.16], [7.08, 4.85, 5.79], [0.8, 10.77, 7.33], [6.19, 1.31, 0.26], [8.28, 2.64, 1.09], [0.15, 10.17, 9.94], [6.81, 2.98, 8.83], [3.69, 6.88, 4.17], [10.09, 7.26, 10.53], [1.46, 2.92, 6.98], [9.39, 3.32, 7.09], [2.12, 5.28, 9.13], [2.17, 3.92, 3.83], [8.63, 9.03, 6.81], [4.69, 7.66, 9.3], [8.69, 6.53, 8.37], [3.16, 7.66, 6.95], [1.25, 0.97, 4.15], [0.55, 9.3, 2.28], [9.36, 10.36, 4.47], [2.66, 9.84, 8.91], [5.95, 7.45, 6.47], [8.76, 8.38, 2.41], [8.69, 2.33, 4.13], [4.08, 2.41, 4.67], [7.51, 6.9, 0.1], [6.21, 2.02, 6.42], [4.12, 4.7, 6.37], [8.53, 0.01, 1.16], [5.66, 5.31, 8.5], [4.02, 10.52, 6.08], [4.66, 4.48, 3.03], [1.87, 7.74, 0.27], [0.11, 2.62, 9.27], [1.04, 6.31, 3.41], [0.31, 4.27, 1.94], [7.94, 4.92, 2.72], [0.74, 6.06, 6.63], [8.63, 0.82, 6.81], [4.48, 6.88, 1.47], [0.82, 8.69, 5.27], [3.44, 10.65, 0.54], [3.62, 2.52, 9.43], [9.14, 4.88, 10.37], [6.3, 1.26, 3.25], [2.79, 4.89, 1.23], [10.46, 4.34, 4.55], [0.87, 1.59, 1.22]], "Si": [[4.34, 5.25, 1.54], [8.81, 6.44, 10.01], [7.82, 1.26, 0.38], [0.76, 4.69, 3.44], [3.6, 3.22, 3.38], [8.46, 10.31, 5.85], [1.05, 9.77, 8.61]], "Zn": [[1.93, 3.38, 8.9], [5.34, 3.09, 10.15], [7.36, 2.92, 2.87], [5.34, 0.85, 5.08], [1.85, 3.19, 1.07], [10.69, 1.69, 7.42], [7.57, 6.83, 2.17], [9.27, 4.28, 1.45], [5.83, 6.33, 10.19], [0.15, 4.31, 6.47], [10.28, 1.47, 4.09], [1.85, 6.65, 1.73], [10.67, 1.19, 10.47], [7.07, 6.17, 7.43], [2.99, 3.15, 6.03], [5.75, 3.74, 7.22], [7.98, 2.72, 5.84], [10.28, 8.5, 3.78], [1.05, 6.79, 9.56], [7.38, 7.97, 5.26], [8.67, 5.25, 4.52], [3.76, 0.64, 9.38]]}}, "density": {"method": "The volume that VASP's r²SCAN+rVV10 gave after the learned potential's quench.", "known_error": "It was 4% from the measured density (root mean square) in 45 oxide glasses and dense films.", "g_per_cm3": 5.49}, "thermal_conductivity": {"method": "Calculated by the harmonic theory of Allen and Feldman, in r²SCAN+rVV10 without spin, by our plane-wave PAW DFT code. That relaxed the cell's atoms again at its volume, to 0.003 eV/Å, and found its force constants by perturbation theory, at 500 eV and Γ. They were interpolated to 4×4×4 wavevectors, with the long-ranged forces of the Born charges. A mode's diffusivity sums its couplings to the others by the heat flux, and we gave that sum's delta function a Gaussian's standard deviation of 1 meV, which is four spacings of the lower half of the modes. The modes have Bose–Einstein statistics, and the structure is frozen at every temperature. Anharmonicity, the long free paths of sound waves, any electrons' heat and a film's interfaces are left out.", "known_error": "It usually reads low, and it failed its check on films. For about 55 bulk oxide glasses at room temperature, it gave a median 0.8 of the measured value, and 0.65 to 1.1 for eight in ten. About a quarter of those were measured as diffusivities, which we multiplied by our own heat capacities. For 19 oxide and nitride films the median was 0.8 too, but that range was 0.5 to 1.6, and it predicted the changes between one laboratory's films no better than assuming none. In–Zn and In–Ga–Zn oxides read 0.45 to 0.75, and no oxide of Hf or Zr could be checked. Other temperatures are nearly unchecked, and the cold values can be much lower still, as Si₃N₄'s was at 100 K.", "at_300_k_w_per_m_k": 0.683, "along_x_y_and_z_at_300_k_w_per_m_k": [0.659, 0.717, 0.672], "by_temperature_w_per_m_k": {"100 K": 0.418, "150 K": 0.53, "200 K": 0.601, "250 K": 0.65, "300 K": 0.683, "400 K": 0.723, "500 K": 0.746, "600 K": 0.76}}, "dielectric_response": {"method": "Perturbation theory in r²SCAN+rVV10 by our DFT code, on a shifted 2×2×2 mesh, with the ions' part from the harmonic modes at Γ. One soft mode can dominate that part in a cell.", "known_error": "These weren't themselves checked against measurements. In 356 oxide cells both constants were a median 2% above those of a method in VASP, whose static constant erred by about 25% against measured oxides. That one was 1.6 to 1.8 times too high for five of nine films with much La or Zr, and only 0.4 to 0.6 of the four highest measured constants, those of Nb₂O₅, SrTa₂O₆, LaLuO₃ and a bismuth borate.", "electronic_dielectric_constant": 3.87, "static_dielectric_constant": 14.4, "mean_born_charges_e": {"In": 3.14, "O": -1.98, "Si": 3.19, "Zn": 2.12}}, "run_times": ["r²SCAN+rVV10 relaxation, perturbation theory with a field and Allen–Feldman sums in our DFT code (100 atoms): 663 s on 16 vCPUs (AMD EPYC)."]}